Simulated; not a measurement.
{"series": "Scattering at the faces of Ir (fcc), with a thin quenched layer of SiC", "what_changes": "the face", "about": "These values are gathered from the members' own records, and the series may have further members that aren't given here. A pair of members is compared in the methods that have both. The methods disagree on it if two put it in opposite orders, each by more than any stated margin, and it's otherwise too close to tell if one is within that margin. Signs are counted likewise. A percentage is null where the mean size is within the margin. Agreement between methods doesn't show that they're right.", "quantities": [{"quantity": "drift_lost", "methods_and_checks": ["Plane-wave PAW DFT in the DFT code gave the probabilities with which the face reflects each Bloch state at the Fermi level of a half-infinite crystal into each other one. Boltzmann's equation then gave what that costs a current along the face, with the crystal's own band velocities and one mean free path for all states. Nothing is fitted. Structures were relaxed in r²SCAN (with rVV10 under a sheet), in cells about 1 nm wide, but for steps and ordered layers. A learned potential first relaxed any defects and roughness, and annealed or melted any cover that was laid at random, which may have ordered. All methods share those structures. Faces and their endings were chosen by their geometry, and not by their energies. drift_lost is 0 for a face that keeps every electron's velocity along it, and 1 for a diffuse one, and it passes 1 where electrons are turned back. One minus it is the specularity that gives a thick film the same resistivity under Fuchs' boundary condition on this crystal's own Fermi surface. That isn't the one that the free-electron formula would fit, nor the share that keeps its wavevector. The added resistivity times the thickness is for one such face on a film that is much thicker than the mean free path, and doesn't depend on that path. Both are means over the current's directions in the face, unless one is named. A point defect's cross-section is the rise in drift_lost over the flat bare face's, times the area for each defect. The atoms are frozen. Left out are roughness on scales beyond the cell, any conduction by surface states or by a covering layer itself, collisions while an electron lingers at the face, and a thin film's own quantised bands. This method missed its lab check. The main method differed from 14 measured rises in resistivity of thin single-crystal films, of 6 elemental metals, by a factor of 1.8 on average (all too low), with a guessed roughness or cover and the other face diffuse. In the one magnet it was over fourfold too low. It differed from 12 measured effects of covering or roughening a face by a factor of 2.0 on average, and on differences between one metal's covers did hardly better than predicting none. Nearly all of those measurements are from one laboratory. No compound has a firm check. Earlier calculations of scattering at faces missed too. For adsorbates in eight small cells, a cutoff of 570 eV, a thicker slab and a denser self-consistent mesh each moved drift_lost by at most 1.5%, four times the summed k-points by at most 3% (but one bare face's by 7%), and a deeper and finer relaxation by at most 6%. Cells 1.5 times as wide moved it by at most 3% for four rough faces and by +13% for an oxidised one, and raised four lone adsorbates' cross-sections by 0 to 23%. A smearing of 0.2 eV can itself change a face's reflections. Quantum wave packets, in tight-binding models fitted to DFT, were run on wide unrelaxed films 4 to 10 nm thick, with a lifetime of 15 fs. Their rise over the bulk's resistivity was the following multiple of this model's for the same finite film: 1.07 to 1.4 for rough Cu(111) and Cu(100), 1.4 to 1.6 for rough Rh(111), 1.6 to 2.4 for rough Mo(100), 0.8 to 0.9 for flat Cu(111), 1.2 to 1.3 for flat Rh(111), and 1.6 to 1.9 for flat Mo(100). On flat Cu(100) they gave a rise of 2 to 4%, where this model gives under 0.5%."], "members": [{"member": "Ir(111)", "r²SCAN": 0.742, "PBEsol": 0.759, "LAK": 0.736, "PBEsol+SOC": 0.754}, {"member": "Ir(100)", "note": "Sample 1 of the layer is at least partly crystalline: in its most ordered slice of 16 heavy atoms, the strongest Bragg peak off the normal is 0.88 of the way from that of random places to a lattice's. Its two samples' drift_lost differs by 0.20.", "r²SCAN": 0.711, "PBEsol": 0.706, "LAK": 0.713, "PBEsol+SOC": 0.73}], "agreement": {"margin": 0.02, "all methods": {"on_each_member's_sign": {"agree": 2, "disagree": 0}, "on_each_pair's_order": {"agree": 1, "disagree": 0}}, "PBEsol against r²SCAN": {"on_each_member's_sign": {"agree": 2, "disagree": 0}, "on_each_pair's_order": {"agree": 1, "disagree": 0}, "mean_difference": 0.006, "mean_absolute_difference_as_percent_of_the_mean_size": 1.5, "mean_absolute_difference_in_changes_between_members_as_percent_of_their_mean_size": 71.0}, "LAK against r²SCAN": {"on_each_member's_sign": {"agree": 2, "disagree": 0}, "on_each_pair's_order": {"agree": 1, "disagree": 0}, "mean_difference": -0.002, "mean_absolute_difference_as_percent_of_the_mean_size": 0.6, "mean_absolute_difference_in_changes_between_members_as_percent_of_their_mean_size": 25.8}, "PBEsol+SOC against r²SCAN": {"on_each_member's_sign": {"agree": 2, "disagree": 0}, "on_each_pair's_order": {"agree": 1, "disagree": 0}, "mean_difference": 0.0155, "mean_absolute_difference_as_percent_of_the_mean_size": 2.1, "mean_absolute_difference_in_changes_between_members_as_percent_of_their_mean_size": 22.6}}}, {"quantity": "one face's added resistivity times the film's thickness, in µΩ cm nm", "methods_and_checks": ["Plane-wave PAW DFT in the DFT code gave the probabilities with which the face reflects each Bloch state at the Fermi level of a half-infinite crystal into each other one. Boltzmann's equation then gave what that costs a current along the face, with the crystal's own band velocities and one mean free path for all states. Nothing is fitted. Structures were relaxed in r²SCAN (with rVV10 under a sheet), in cells about 1 nm wide, but for steps and ordered layers. A learned potential first relaxed any defects and roughness, and annealed or melted any cover that was laid at random, which may have ordered. All methods share those structures. Faces and their endings were chosen by their geometry, and not by their energies. drift_lost is 0 for a face that keeps every electron's velocity along it, and 1 for a diffuse one, and it passes 1 where electrons are turned back. One minus it is the specularity that gives a thick film the same resistivity under Fuchs' boundary condition on this crystal's own Fermi surface. That isn't the one that the free-electron formula would fit, nor the share that keeps its wavevector. The added resistivity times the thickness is for one such face on a film that is much thicker than the mean free path, and doesn't depend on that path. Both are means over the current's directions in the face, unless one is named. A point defect's cross-section is the rise in drift_lost over the flat bare face's, times the area for each defect. The atoms are frozen. Left out are roughness on scales beyond the cell, any conduction by surface states or by a covering layer itself, collisions while an electron lingers at the face, and a thin film's own quantised bands. This method missed its lab check. The main method differed from 14 measured rises in resistivity of thin single-crystal films, of 6 elemental metals, by a factor of 1.8 on average (all too low), with a guessed roughness or cover and the other face diffuse. In the one magnet it was over fourfold too low. It differed from 12 measured effects of covering or roughening a face by a factor of 2.0 on average, and on differences between one metal's covers did hardly better than predicting none. Nearly all of those measurements are from one laboratory. No compound has a firm check. Earlier calculations of scattering at faces missed too. For adsorbates in eight small cells, a cutoff of 570 eV, a thicker slab and a denser self-consistent mesh each moved drift_lost by at most 1.5%, four times the summed k-points by at most 3% (but one bare face's by 7%), and a deeper and finer relaxation by at most 6%. Cells 1.5 times as wide moved it by at most 3% for four rough faces and by +13% for an oxidised one, and raised four lone adsorbates' cross-sections by 0 to 23%. A smearing of 0.2 eV can itself change a face's reflections. Quantum wave packets, in tight-binding models fitted to DFT, were run on wide unrelaxed films 4 to 10 nm thick, with a lifetime of 15 fs. Their rise over the bulk's resistivity was the following multiple of this model's for the same finite film: 1.07 to 1.4 for rough Cu(111) and Cu(100), 1.4 to 1.6 for rough Rh(111), 1.6 to 2.4 for rough Mo(100), 0.8 to 0.9 for flat Cu(111), 1.2 to 1.3 for flat Rh(111), and 1.6 to 1.9 for flat Mo(100). On flat Cu(100) they gave a rise of 2 to 4%, where this model gives under 0.5%."], "members": [{"member": "Ir(111)", "r²SCAN": 4.35, "PBEsol": 4.46, "LAK": 4.35, "PBEsol+SOC": 4.7}, {"member": "Ir(100)", "note": "Sample 1 of the layer is at least partly crystalline: in its most ordered slice of 16 heavy atoms, the strongest Bragg peak off the normal is 0.88 of the way from that of random places to a lattice's. Its two samples' drift_lost differs by 0.20.", "r²SCAN": 5.27, "PBEsol": 5.18, "LAK": 5.35, "PBEsol+SOC": 5.61}], "agreement": {"margin": 0.3, "all methods": {"on_each_member's_sign": {"agree": 2, "disagree": 0}, "on_each_pair's_order": {"agree": 1, "disagree": 0}}, "PBEsol against r²SCAN": {"on_each_member's_sign": {"agree": 2, "disagree": 0}, "on_each_pair's_order": {"agree": 1, "disagree": 0}, "mean_difference": 0.01, "mean_absolute_difference_as_percent_of_the_mean_size": 2.1, "mean_absolute_difference_in_changes_between_members_as_percent_of_their_mean_size": 21.7}, "LAK against r²SCAN": {"on_each_member's_sign": {"agree": 2, "disagree": 0}, "on_each_pair's_order": {"agree": 1, "disagree": 0}, "mean_difference": 0.04, "mean_absolute_difference_as_percent_of_the_mean_size": 0.8, "mean_absolute_difference_in_changes_between_members_as_percent_of_their_mean_size": 8.7}, "PBEsol+SOC against r²SCAN": {"on_each_member's_sign": {"agree": 2, "disagree": 0}, "on_each_pair's_order": {"agree": 1, "disagree": 0}, "mean_difference": 0.345, "mean_absolute_difference_as_percent_of_the_mean_size": 7.2, "mean_absolute_difference_in_changes_between_members_as_percent_of_their_mean_size": 1.1}}}]}